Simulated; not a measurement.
{"formula": "CeSbO4Cl", "space_group": "C2/m", "property": "relaxed structure and formation energy", "method": {"name": "r²SCAN", "program": "dft", "known_error": "On oxides and halides in our tests, it missed measured formation enthalpies by 0.07 eV per atom and volumes by 1% on average. Its competing phases and elements may have used any of our builds. Put on one zero, their energies agreed within 0.13 meV per atom in nine of ten, but about one magnetic run in fifty ended in another state."}, "notes": ["A learned potential took the relaxation's first steps, and DFT finished it. No distortion of lower symmetry was looked for, except any that an order of spins or orbitals brings, so the crystal may be unstable against one.", "The values with spin–orbit coupling rest on a further run, with no atom moved. All the others leave it out.", "The hull is built from a list of measured and predicted phases of these elements, in the same method. Most of those were relaxed by a learned potential and then loosely by DFT, which in a few left the potential's cell as it was.", "A label such as O1 counts that element's sites, in the structure's order.", "The formation energy is relative to fcc Ce, rhombohedral Sb, O₂ molecules and Cl₂ molecules.", "Our list of phases has no other structure of this formula, so none was compared.", "The gap in r²SCAN is typically 20 to 30% too narrow, by our tests.", "With spin–orbit coupling a gap in r²SCAN is usually too narrow, so it needn't be nearer the real one than the gap without."], "values": {"formation_energy_eV_per_atom": -2.223, "energy_above_hull_meV_per_atom": 87, "cohesive_energy_eV_per_atom": 4.96, "band_gap_eV": 1.69, "gap_is_direct": false, "least_direct_gap_eV": 1.71, "density_g_per_cm3": 4.87, "volume_Å3_per_atom": 17.59, "magnetic_order": "none", "formation_energy_with_spin_orbit_eV_per_atom": -2.22, "band_gap_with_spin_orbit_eV": 1.57, "least_direct_gap_with_spin_orbit_eV": 1.58, "dimensions_of_bonding": 3, "is_polar": false, "nearest_neighbours_Å": {"Sb–O": 1.88, "Ce–O": 2.13, "Ce–Cl": 2.79}, "neighbours": {"Ce": "5 O at 2.13 to 2.47 Å and 2 Cl at 2.79 and 2.95 Å", "Sb": "5 O at 1.88 to 2.04 Å [distorted SbO₅ trigonal bipyramid]", "O1": "1 Sb at 1.95 Å and 2 Ce at 2.27 and 2.42 Å", "O2": "2 Sb at 1.97 and 2.04 Å (103° apart) and 1 Ce at 2.47 Å", "O3": "1 Sb at 1.88 Å and 1 Ce at 2.13 Å", "Cl": "2 Ce at 2.79 and 2.95 Å (113° apart)"}, "shortest_distances_of_other_pairs_Å": {"Sb–Sb": 3.15, "Ce–Sb": 3.59, "Ce–Ce": 3.86}, "lowest_mixture_of_other_formulas": [{"formula": "Sb2O5", "space_group": "C2/c", "share_of_atoms": 0.5, "formation_energy_eV_per_atom": -1.415}, {"formula": "CeOCl2", "space_group": "Pbam", "share_of_atoms": 0.286, "formation_energy_eV_per_atom": -2.818, "structure_is_by_analogy": true}, {"formula": "CeO2", "space_group": "Fm-3m", "share_of_atoms": 0.214, "formation_energy_eV_per_atom": -3.718, "structure_is_from": "the Materials Project"}], "energy_above_that_mixture_meV_per_atom": 87}, "structure": {"cell": {"a": 9.74, "b": 7.388, "c": 8.235, "beta": 123.79}, "sites": [["Ce", "4i", 0.2122, 0, 0.2459], ["Sb", "4i", 0.1418, 0, 0.7239], ["O", "4i", 0.0847, 0, 0.9167], ["O", "4i", 0.1007, 0, 0.4521], ["O", "8j", 0.2423, 0.28, 0.212], ["Cl", "4i", 0.4677, 0, 0.6697]], "relaxed_in": "r²SCAN", "before_relaxation": {"source": "a calculated one from the Alexandria database", "space_group": "C2/m", "cell": {"a": 9.747, "b": 7.508, "c": 8.278, "beta": 123.15}, "sites": [["Ce", "4i", 0.2136, 0, 0.2437], ["Sb", "4i", 0.1428, 0, 0.7221], ["O", "4i", 0.0856, 0, 0.9175], ["O", "4i", 0.1011, 0, 0.4496], ["O", "8j", 0.2426, 0.2787, 0.2154], ["Cl", "4i", 0.4663, 0, 0.6662]]}}, "notes_on_the_results": {"notes": ["Through its 5 O and 2 Cl, Ce shares edges with 2 Ce and 1 Sb, and corners with 4 Sb. Through its 5 O, Sb shares edges with 1 Ce and 1 Sb, and corners with 4 Ce.", "No moments survive from a start with parallel spins.", "The band gap is indirect, from a point near k = (0.01, 0.36, 0.45) to Γ. The least direct gap lies at a point near k = (0, 0.26, 0). Here k is in the reciprocal axes of the conventional cell."]}, "run_times": {"relaxation_and_ground_state": ["The learned potential PET-MAD, first guess at the structure, which DFT may not use (14 atoms): 17 s on 4 vCPUs (AMD EPYC).", "r²SCAN single point, 2 runs (14 atoms, 36 k-points): 8 s and 13 s (spin-polarised) on 4 vCPUs (Intel Xeon).", "r²SCAN single point (14 atoms, 175 k-points): 18 s on 16 vCPUs (Intel Xeon).", "r²SCAN relaxation (14 atoms, 36 k-points, 7 steps): 17 s on 4 vCPUs (Intel Xeon).", "r²SCAN single point with band energies (14 atoms, 36 k-points, bands at 107 k-points): 11 s on 16 vCPUs (Intel Xeon).", "r²SCAN single point with band energies, 2 runs (14 atoms, 36 k-points): 11 s (bands at 15 k-points) and 15 s (bands at 45 k-points) on 4 vCPUs (Intel Xeon).", "r²SCAN+SOC single point with band energies, 2 runs (14 atoms, 36 k-points): 9 s (bands at 12 k-points) and 14 s (with a search for the band edges over many further k-points) on 16 vCPUs.", "Together these used 19 vCPU-minutes."]}}